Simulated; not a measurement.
{"fragment": "CH3CH", "formula": "C2H4", "face": "η₂-CuAl(001)", "about": "Part of a network of reactions for the thermal atomic layer deposition of CuAl on itself. The slab was cut from the crystal at rev-vdW-DF2's lattice (a = 12.064, b = 4.085, c = 6.914 Å), and is 11.3 Å thick, with its lowest 70% of atoms held and Al and Cu outermost. That cell is monoclinic, with β = 124.9°. In rev-vdW-DF2 it had the lowest surface energy of 43 endings of 6 low-index faces that aren't polar, each in its smallest cell, at chemical potentials midway between those of the film's equilibria with its two neighbouring solids. In rev-vdW-DF2's tests of this slab with Cl, CO and an adatom, a finer k-mesh than the energies' moved an energy of adsorption by up to 0.02 eV (1.6%), a wider cell (where the site was the same) by 0.01 eV (1.1%), and more held layers by 0.05 eV (3.6%), where the percentages are of those energies' mean size. The film is taken to be this form of the crystal, though it may grow in another, or be amorphous.", "method": "Plane-wave PAW DFT. rev-vdW-DF2 made the structures and vibrations, from starts that learned potentials proposed, and r²SCAN+rVV10, optB88-vdW and RPBE are single points on those structures. optB88-vdW is close kin to rev-vdW-DF2, so their agreement shows little, and RPBE has no dispersion, so it binds large fragments too weakly. A star marks what is adsorbed. Each fragment is alone in its cell on a clean face, where a film that grows is crowded and rough. Energies are electronic, with no zero-point energy unless they say so. The slab is Al60Cu55, with its lowest 80 atoms held, in a cell of 1.23 nm² by 27.5 Å, with a dipole correction. Its k-mesh is 2×2 shifted for structures and 3×3 shifted for energies, which are extrapolated from a Gaussian smearing of 0.2 eV. Each energy had a search for lower electronic states. rev-vdW-DF2's also tested for a magnet, and the other methods have spin only where it found one. Free molecules and solids were relaxed in rev-vdW-DF2 too, in cells and meshes of their own, and each method has one cutoff for them and the slab. Atoms count as bonded within 1.22 times the sum of their covalent radii plus 0.1 Å, and hollows of different stacking aren't told apart. Wavenumbers are with the slab held still, so by the reduced mass the stretch of a bond to one of its atoms is too low, by up to about half where that atom is much the lighter.", "search": "The learned potential PET-MAD relaxed 40 starts, which were made by docking it at random sites. It then tried 16 changes to the lowest. Another learned potential relaxed 96 more starts. DFT relaxed 4 of the proposed structures.", "known_errors": ["Against 9 binding energies of H, O and small molecules on Ru, Rh and Ir, derived from measurements, the mean absolute error was 0.33 eV (29% of the mean size) in rev-vdW-DF2, 0.49 (43%) in r²SCAN+rVV10, 0.33 (29%) in optB88-vdW and 0.29 (25%) in RPBE. In rev-vdW-DF2, all of them were too strong. RPBE's error is mostly that of NH₃ and two alkanes, which it binds too weakly or not at all. In rev-vdW-DF2, 7 differences between them of over 0.2 eV (0.61 on average) were 25% off, and 100% had the right sign. So rev-vdW-DF2 missed our pass mark (0.2 eV and 25%, with differences under 50% off and 85% right in sign). Trends between faces are barely tested. No measured case had a halogen, a precursor or a large ligand, or was on Mo or a compound.", "A random 75 early fragments were searched again, about three times as hard and from another seed. In rev-vdW-DF2 that found a state over 0.1 eV lower (3% of a mean formation energy) in 6 of them, by at most 0.8 eV. The larger ones among them had had about 50 to 65 starts on PET-MAD, where later ones have 112."], "formation_energy_eV": {"reaction": "2 CH4(g) → CH3CH* + 2 H2(g)", "rev-vdW-DF2": 1.37, "r²SCAN+rVV10": 1.69, "optB88-vdW": 1.24, "RPBE": 1.97, "range": "0.73 eV, 47% of their mean size (0.45 eV without RPBE)", "signs": "agree"}, "in_rev-vdW-DF2": {"bonded": "C to 2 Al", "bonds_to_the_slab_Å": {"C1–Al(s)": [2.05, 2.05]}, "own_bonds_Å": {"C1–H2": 1.11, "C1–C3": 1.53, "C3–H4": 1.11, "C3–H5": 1.1, "C3–H6": 1.1}, "bader_charge_e": -1.29, "bader_charges_e": {"C1": -1.23, "H2": -0.02, "C3": 0.02, "H4": -0.04, "H5": -0.01, "H6": -0.01}, "work_function_eV": {"clean": 4.09, "with_it": 4.19}, "largest_move_of_a_slab_atom_Å": 0.67, "wavenumbers_cm-1": "92 146 207 264 413 421 776 894 983 1000 1177 1344 1412 1432 2856 2894 2923 2946", "poses_and_their_eV_above_it_on_the_structures_mesh": [["C to 2 Al", 0.0], ["C to 1 Al and 1 Cu", 0.47], ["C to 1 Al and 1 Cu", 0.52], ["C to 2 Al", 0.77]], "structure_Å": "C1 0.00 0.00 1.68; H2 0.36 -0.93 2.17; C3 -0.44 1.02 2.72; H4 -0.80 1.96 2.25; H5 -1.26 0.65 3.36; H6 0.39 1.32 3.39; Al(s) 1.37 0.63 0.29; Al(s) -1.39 -0.64 0.32"}, "run_times": ["a search for a fragment's poses with the learned potential PET-MAD (121 atoms): 328 s on 16 vCPUs (AMD EPYC).", "relaxations with a learned potential, and not DFT (121 atoms): 5 s on one shared H100.", "rev-vdW-DF2 relaxation of a slab, 5 runs (115 to 121 atoms): 99 to 334 s each on 16 vCPUs (AMD EPYC, Intel Xeon).", "rev-vdW-DF2 single point on a slab, with a search for lower electronic states, 3 runs (115 to 121 atoms): 61 to 696 s each on 16 vCPUs (AMD EPYC, Intel Xeon).", "r²SCAN+rVV10 single point on a slab, with a search for lower electronic states, 2 runs (115 to 121 atoms): 171 to 239 s each on 16 vCPUs (AMD EPYC).", "optB88-vdW single point on a slab, with a search for lower electronic states, 2 runs (115 to 121 atoms): 107 to 266 s each on 16 vCPUs (AMD EPYC, Intel Xeon).", "RPBE single point on a slab, with a search for lower electronic states, 2 runs (115 to 121 atoms): 43 to 200 s each on 16 vCPUs (AMD EPYC, Intel Xeon).", "rev-vdW-DF2 force constants of an adsorbate by finite differences in the DFT code (121 atoms): 1,893 s on 16 vCPUs (Intel Xeon)."]}